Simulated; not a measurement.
{"formula": "SrBi2Se4", "space_group": "R-3m", "property": "Bader charges", "method": {"name": "r²SCAN+rVV10, with Bader's analysis of the density", "program": "our DFT code", "known_error": "In our tests on over 100 crystals, our DFT code's and VASP's mean charges of an element differed by 0.01 e in the median, and by about 0.3 e at most, in perchlorates, where our DFT code's match a calculation with all the electrons."}, "notes": ["Sites are numbered by element in the order of the structure's list, and are given only where an element's atoms differ by 0.05 e or more.", "A Bader charge is not an oxidation state: in a salt it's usually smaller, and in an alloy it also counts how the atoms share the space.", "Our own script averages the atoms' charges, and gives any maximum of the density on a bond between two like atoms of a non-metal or metalloid to those atoms.", "The values leave out spin–orbit coupling.", "The remaining notes are on the crystal's structure and ground state.", "The ground state's two gaps alone don't show whether spin–orbit coupling has inverted the bands.", "Without spin–orbit coupling, the gap in r²SCAN+rVV10 of a compound of Pb, Bi or Po can be far wider than the real one, as it is in PbTe and Bi₂Te₃.", "With spin–orbit coupling a gap in r²SCAN+rVV10 is usually too narrow, unless the bands are inverted, so it needn't be nearer the real one than the gap without."], "structure": {"cell": {"a": 4.225, "c": 40.089}, "sites": [["Sr", "3a", 0, 0, 0], ["Bi", "6c", 0, 0, 0.4279], ["Se", "6c", 0, 0, 0.132], ["Se", "6c", 0, 0, 0.287]], "relaxed_in": "r²SCAN+rVV10", "starting_structure": "a calculated one, made by putting other elements into a structure from the Materials Project or the Crystallography Open Database and relaxing it with the learned potential PET-OMat"}, "values": {"mean_charges_e": {"Sr": 1.47, "Bi": 1.14, "Se": -0.94}, "charges_of_unlike_sites_e": {"Se1": -0.68, "Se2": -1.2}, "mean_basin_volumes_Å3": {"Sr": 19.0, "Bi": 24.6, "Se": 34.6}}, "ground_state": {"method": "r²SCAN+rVV10", "program": "our DFT code", "energy_above_hull_meV_per_atom": 37, "magnetic_order": "none"}, "repeats": [{"of": "Bader's analysis", "report": ["The program critic2 divided VASP's r²SCAN+rVV10 density of our DFT code's structure among the atoms by Bader's method.", "Bader charges, in e, as each element's mean: Sr +1.46, Bi +1.13 and Se −0.93.", "Where an element's atoms differ, their charges by site are: Se1 −0.67 and Se2 −1.19."]}], "run_times": {"this_property": ["Our DFT code, r²SCAN+rVV10 single point with Bader charges (7 atoms, 196 k-points): 24 s on 4 vCPUs (AMD EPYC)."]}}